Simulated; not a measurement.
{"formula": "Ba2SrO3", "space_group": "Immm", "property": "point defect", "of": {"defect": "La on Ba's site"}, "method": {"name": "HSE06 supercell at one k-point, with the atoms held where r²SCAN left them after a search in PBEsol, and corrected for its size", "program": "VASP 6.6.1, with our DFT code for the band gap and the permittivities, and pydefect 0.10.1 for the correction", "known_error": "Twenty donors' levels were 0.13 eV from measured ones on average, but the eight deeper than 0.1 eV were 0.3 off and the worst 1.2."}, "notes": ["Charges from +1 to −1 were calculated, in a supercell of 54 atoms whose images lie 11.4 Å apart. There, at one mean-value k-point, away from Γ, VASP relaxed ten defect structures with PBEsol, and then, with r²SCAN, the best at each charge that the defect held. A relaxation stops, often at its first step in the second functional, once it is predicted to gain under 4 meV more in the first or 8 meV in the second, and that gain is counted. One that runs out of steps may have up to 50 meV left. The size correction (after Kumagai and Oba) uses a static permittivity of 35 to 44 by axis.", "Only the nearest neighbours are listed, so longer bonds may be left out.", "The remaining notes are on the crystal's structure and ground state.", "The gap in r²SCAN is typically 20 to 30% too narrow, by our tests."], "caution": "Some of these results are doubtful; see the notes after them.", "values": {"host_band_gap_eV": 3.54, "stable_charges": [1, 0], "further_charges_may_be_stable": true, "transition_levels": [{"charges": "+1/0", "above_valence_band_eV": 3.54, "below_conduction_band_eV": 0.0, "kind": "shallow donor"}]}, "structure": {"cell": {"a": 3.813, "b": 5.417, "c": 11.556}, "sites": [["Ba", "4i", 0, 0, 0.3346], ["Sr", "2a", 0, 0, 0], ["O", "2d", 0.5, 0, 0.5], ["O", "4j", 0.5, 0, 0.154]], "relaxed_in": "r²SCAN", "starting_structure": "a calculated one from the Alexandria database"}, "ground_state": {"method": "r²SCAN", "program": "our DFT code", "energy_above_hull_meV_per_atom": 21, "magnetic_order": "none"}, "notes_on_the_results": {"notes": ["VASP then ran HSE06 on two of the defect's structures and on the perfect cell, with the atoms held. Those are the states that were stable in r²SCAN or might become so, with any other spin that lay lowest in PBEsol but that neither of the two could hold, and the hybrid hasn't tested any other charge. The valence-band top is the perfect cell's highest level, moved by r²SCAN's step from its k-point to the true top, and the gap of 3.5 eV is HSE06's by our DFT code.", "As the Fermi level rises through the gap, the defect's charge goes from +1 to 0. (+1/0) is shallow: no deeper state of its electron was found, and a hydrogen-like model with a calculated band mass of 0.49 free-electron masses binds it by under 0.01 eV. No negative state was found to be stable in the gap.", "Counting from the valence-band top, the study from r²SCAN's energies, in the same gap, has (+1/0) shallow, under 0.01 eV from the conduction-band bottom by a hydrogen-like model.", "At a charge of +1, it has 6 O at 2.50 Å, where Ba had 6 O at 2.70 to 2.83 Å.", "In HSE06 some of the charge is in a band at a charge of 0, so that state is left out.", "Where La has a partly filled d or f shell, its levels are less sure, since its structures and spins come from semilocal functionals, and a hybrid too can misplace such a shell. At a charge of −1 the extra electrons spread widely from each of the search's usual starting structures that settled in PBEsol, whose conduction band lies too low. So four distorted starting structures were relaxed again at a k-point where that band lies 0.24 eV higher. None gave a settled structure with those electrons localised in the gap. A DX centre isn't ruled out.", "These further numbers aren't settled. A state at a charge of 0 isn't counted, since some of the charge is in a band. If it is counted, then by HSE06's own states, at +1 and 0, (+1/0) lies 0.20 eV inside the conduction band. The energy of so spread an electron depends on the cell. At its one k-point, the perfect crystal's lowest empty level lies 0.43 eV above the conduction-band bottom, and the electron gains up to 0.12 eV by exchange with itself.", "A shallow level's depth isn't the hybrid's own, since the model takes its mass and permittivity from the study in r²SCAN. HSE06 often makes so wide a gap too narrow, by a few tenths of an eV or, in the widest, by over 2 eV, so levels may lie further from one edge or both than is given, and one just inside the true gap may be missed.", "Another form of this crystal is 2 meV per atom lower, so this one may be unstable to a distortion that this supercell can't hold."]}, "run_times": {"this_property": ["Our DFT code, r²SCAN single point (6 atoms, 72 k-points): 7 s on 4 vCPUs (AMD EPYC).", "Our DFT code, HSE06 single point (6 atoms, 72 k-points): 13 s on 16 vCPUs (AMD EPYC).", "Our DFT code, r²SCAN single point with band energies (6 atoms, 144 k-points, bands at 4 k-points): 7 s on 4 vCPUs (AMD EPYC).", "Our DFT code, r²SCAN DFPT Γ-point phonons, permittivity and Born charges with their ground state (6 atoms, 128 k-points, further k-points of its own for the field's response): 13 s on 16 vCPUs (AMD EPYC).", "pydefect, finite-size charge corrections, 10 runs: 2 s each on 4 vCPUs (AMD EPYC), summing to 20 s.", "Its runs, timed or not, include those on the perfect crystal, and the semilocal search for the defect's structures."]}}